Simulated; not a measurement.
{"material": "amorphous SiO₂/largely crystalline HfO₂ with an oxide layer of 50% Dy and 50% Pa", "family": "dipole layers between amorphous silica and largely crystalline hafnia", "design": {"dopant": "Dy", "codopant": "Pa", "share": 50}, "added_cations_1e14_per_cm2": {"Dy": 3.63, "Pa": 3.63}, "method": "Learned potentials made this structure. NEP89 quenched the two films, and PET-MAD relaxed them, and then, with every mass set to 25 u, melted the middle of the stack at 5000 K, held it at 3200 K for 4.5 ps, cooled it to 1400 K in 9 ps and then to 100 K, and relaxed it. r²SCAN in our DFT code at 500 eV (PAW, Γ point, dipole correction) then relaxed it for up to 12 steps, towards 0.12 eV/Å. Atoms tagged 0 stayed where the potentials put them, and those tagged 2 moved as one body. The undoped stacks' and crystalline oxides' values were calculated beforehand in our DFT code, with the same PAW files. A threshold shift is the vacuum step of a blank, which is the same stack with a layer of HfO₂, less this stack's. The learned potential is poor for open 4f shells, so it melted Y in place of Dy, and only the DFT relaxation tells the two apart. There Dy is trivalent, with its 4f electrons held in the core, so their levels are left out of the gap.", "check_against_measurements": "This method missed its check: for six elements, differences between mean shifts were 0.32 V off, where 0.25 was allowed and predicting no change gives 0.44. That supports a large change's direction, and not its size. The other quantities are unchecked. Measured with Dy alone, in other stacks: about −0.25 V from a 1 nm cap, of which an unknown share reached the interface (Van Elshocht et al., Journal of Vacuum Science and Technology B 27, 209, 2009). No measured shift was compared for Pa.", "limits": "There is no silicon channel, gate metal or fixed charge, and the layer was put at the interface by hand. The potentials have no explicit long-range electrostatics. PET-MAD's energies favour large dipoles more than r²SCAN's do, so it probably exaggerates differences between layers. The slab's free faces can set its gap. The melt's height is fixed by an assumed volume for each oxide, which the added thickness mostly repeats.", "note": "This is one small glass. Its step scatters from glass to glass by 0.6 to 1.2 V, depending on the layer, so only the mean of many is a prediction. A state's shares are as our DFT code divides it among the atoms, and another division would give other shares.", "caution": "Some of these results are doubtful; see the notes after them.", "zero_of_the_shifts": "The blank only adds HfO₂ to HfO₂, which should shift nothing, yet its vacuum step lies 0.26 ± 0.05 V from that of the stack with no layer, for an unknown cause. So the zero of these shifts is unsure by about that much, and those from the blank were mostly more negative than the measured ones. This layer's mean shift is negative from the blank and positive from the stack with no layer, so the calculation doesn't show which way it moves a threshold.", "threshold_shift_of_all_cells_V": {"mean": -0.192, "standard_error": 0.068, "cells": 128, "mean_from_the_stack_with_no_layer": 0.073}, "r2SCAN": {"vacuum_step_hafnia_less_silica_eV": -3.02, "slab_gap_eV": 2.071, "highest_filled_state_shares": {"Si": 0.04, "O": 0.96, "Hf": 0.0, "Pa": 0.0, "Dy": 0.0}, "lowest_empty_state_shares": {"Si": 0.0, "O": 0.1, "Hf": 0.01, "Pa": 0.89, "Dy": 0.0}, "threshold_shift_V": 1.237, "largest_force_left_eV_per_angstrom": 0.081, "dopants": {"Dy": {"effective_coordination_number": 4.9, "oxygen_bond_angstrom": 2.256, "share_of_its_oxygens_on_Si": 0.56, "share_of_its_oxygens_on_Hf": 0.25}, "Pa": {"effective_coordination_number": 5.52, "oxygen_bond_angstrom": 2.189, "share_of_its_oxygens_on_Si": 0.3, "share_of_its_oxygens_on_Hf": 0.5}}, "Si_O_Si_bridges": 42, "oxygens_on_one_Si": 13, "O_O_bonds": 0}, "structure_from_the_learned_potentials": {"cell_angstrom": [10.5, 10.5, 30.0], "elements": "Si Si Si O O Si O Si O O O O O Si O Si O Si O O O Si O O Si O O O O O Si Si Si O Si Si O Si O O O O Si O Si O O O O O Si Si O O O Si Si O O O Si O O Si O O O O O O O O O O Hf O Hf Hf Hf O O Hf O O O O O O Hf Hf O Hf Hf O O Hf Hf O O Hf Hf Hf O O O Hf O Hf O Hf Hf O O O O O Hf O O Hf O O O O O O O O O O Hf O O O O O Hf O O Hf O O O Hf O Pa Pa O Pa O O O O O O O O O O Pa O O Dy O Dy Dy O Dy", "tags": "011111111000010101011101111100100011001111100111110000000001000010010111211122221121122112212122121221212111221211121122111121211211222121222221111111111111111111111111", "positions_angstrom": [[6.223, 4.49, 6.849], [6.304, 4.38, 9.977], [8.512, 2.392, 11.002], [7.455, 3.552, 10.752], [0.678, 6.075, 14.585], [1.404, 4.843, 11.361], [0.925, 4.905, 9.794], [9.107, 8.202, 12.018], [0.02, 5.184, 12.208], [4.187, 0.811, 6.198], [7.568, 8.087, 6.3], [6.368, 3.982, 8.377], [7.666, 4.291, 6.101], [7.354, 9.888, 15.474], [9.73, 7.758, 7.781], [5.156, 3.801, 12.546], [4.166, 2.169, 8.392], [8.934, 0.559, 13.384], [9.373, 4.705, 8.035], [9.941, 0.523, 14.608], [4.908, 2.252, 12.908], [9.951, 5.838, 13.548], [4.89, 8.663, 6.653], [0.927, 5.566, 17.062], [3.424, 7.318, 11.918], [7.878, 7.563, 11.221], [4.117, 4.695, 13.469], [6.36, 9.364, 10.758], [3.679, 10.112, 8.492], [10.27, 10.38, 7.509], [7.231, 10.261, 9.696], [9.988, 9.17, 8.522], [6.169, 7.696, 7.109], [6.127, 0.39, 8.674], [6.39, 7.535, 10.422], [7.204, 4.704, 14.497], [9.416, 6.224, 5.751], [9.2, 7.764, 6.246], [9.786, 2.942, 10.206], [4.998, 4.016, 10.925], [1.939, 3.428, 11.858], [0.038, 8.14, 11.276], [1.238, 9.146, 10.762], [8.571, 9.499, 9.2], [10.389, 3.931, 9.048], [6.527, 5.924, 10.097], [7.761, 1.041, 10.53], [8.893, 1.96, 12.547], [2.683, 8.534, 11.147], [8.912, 9.762, 12.418], [9.216, 4.729, 6.405], [3.746, 9.859, 6.872], [6.428, 7.874, 8.732], [5.076, 3.48, 6.243], [2.205, 9.547, 6.331], [0.645, 10.102, 6.175], [0.906, 2.618, 6.506], [0.977, 9.071, 9.143], [0.717, 1.18, 5.703], [6.431, 6.02, 15.124], [3.995, 2.358, 6.772], [5.842, 6.102, 6.81], [2.51, 2.918, 6.38], [4.596, 0.791, 9.155], [4.321, 0.858, 10.737], [0.59, 2.769, 8.126], [10.373, 3.712, 5.829], [6.491, 8.778, 18.55], [10.183, 8.895, 5.48], [2.543, 5.981, 11.578], [7.391, 0.304, 14.085], [3.64, 10.436, 13.589], [9.808, 4.704, 22.698], [8.363, 8.642, 15.778], [6.9, 2.366, 17.055], [4.474, 8.633, 20.234], [1.058, 0.569, 22.991], [6.307, 8.477, 24.088], [2.803, 3.231, 24.09], [6.307, 9.951, 22.698], [2.479, 3.518, 19.064], [9.741, 2.0, 20.35], [6.307, 1.979, 22.505], [1.086, 1.234, 20.84], [4.621, 6.087, 20.874], [4.555, 1.934, 24.463], [1.057, 1.939, 24.463], [4.607, 0.796, 20.856], [6.292, 2.272, 20.424], [9.807, 3.233, 24.09], [2.808, 9.954, 22.704], [9.927, 7.652, 20.354], [6.304, 3.229, 24.089], [8.566, 3.247, 17.645], [1.057, 7.187, 24.463], [9.81, 8.482, 24.092], [6.324, 7.379, 20.333], [2.808, 1.981, 22.504], [2.267, 3.467, 15.142], [4.557, 0.567, 22.989], [4.555, 5.816, 22.983], [1.159, 5.106, 18.97], [6.31, 7.227, 22.501], [0.861, 8.505, 16.149], [8.053, 1.934, 24.461], [8.094, 10.045, 19.065], [8.112, 8.618, 20.546], [2.932, 1.992, 20.391], [8.058, 7.184, 24.456], [1.056, 5.82, 22.987], [4.737, 10.098, 18.856], [1.053, 4.381, 24.516], [8.088, 6.164, 17.252], [5.785, 6.29, 18.621], [6.252, 3.638, 18.691], [4.556, 4.375, 24.511], [4.438, 4.773, 19.064], [10.262, 3.767, 19.572], [9.813, 1.983, 22.506], [2.808, 8.48, 24.09], [3.268, 7.466, 13.564], [4.545, 3.349, 20.554], [8.024, 3.282, 20.536], [8.058, 0.753, 20.833], [8.055, 4.377, 24.512], [7.836, 6.022, 20.682], [9.81, 9.954, 22.703], [1.159, 8.601, 20.261], [6.597, 4.384, 13.048], [6.306, 4.701, 22.698], [2.798, 7.495, 20.47], [2.902, 6.224, 18.93], [4.558, 7.182, 24.456], [2.806, 7.231, 22.503], [9.818, 7.233, 22.504], [3.914, 6.962, 16.025], [8.056, 5.816, 22.985], [9.874, 6.214, 18.968], [2.804, 4.703, 22.701], [8.057, 0.566, 22.99], [4.559, 9.624, 24.515], [8.056, 9.626, 24.515], [1.059, 9.629, 24.52], [8.355, 4.649, 18.998], [7.748, 0.413, 16.703], [3.119, 2.337, 16.745], [2.836, 5.471, 14.877], [4.101, 9.162, 17.307], [5.955, 7.33, 16.667], [1.978, 0.648, 16.213], [5.003, 1.604, 16.558], [1.156, 0.13, 11.353], [6.92, 3.444, 15.451], [6.402, 0.936, 18.857], [9.276, 7.304, 13.368], [4.02, 4.291, 17.085], [9.514, 8.722, 18.308], [9.653, 0.838, 18.713], [8.811, 5.011, 14.382], [9.884, 7.096, 16.63], [4.977, 7.39, 11.404], [1.106, 6.074, 20.864], [10.406, 10.49, 16.632], [5.899, 9.162, 15.353], [2.622, 1.448, 12.145], [3.121, 9.167, 15.294], [3.238, 0.989, 18.684], [5.491, 0.164, 12.57]]}, "structure_after_r2SCAN": {"cell_angstrom": [10.5, 10.5, 30.0], "elements": "Si Si Si O O Si O Si O O O O O Si O Si O Si O O O Si O O Si O O O O O Si Si Si O Si Si O Si O O O O Si O Si O O O O O Si Si O O O Si Si O O O Si O O Si O O O O O O O O O O Hf O Hf Hf Hf O O Hf O O O O O O Hf Hf O Hf Hf O O Hf Hf O O Hf Hf Hf O O O Hf O Hf O Hf Hf O O O O O Hf O O Hf O O O O O O O O O O Hf O O O O O Hf O O Hf O O O Hf O Pa Pa O Pa O O O O O O O O O O Pa O O Dy O Dy Dy O Dy", "tags": "011111111000010101011101111100100011001111100111110000000001000010010111211122221121122112212122121221212111221211121122111121211211222121222221111111111111111111111111", "positions_angstrom": [[6.223, 4.49, 6.849], [6.288, 4.379, 9.958], [8.5, 2.386, 10.943], [7.396, 3.504, 10.76], [0.658, 5.981, 14.594], [1.585, 4.795, 11.241], [0.994, 4.873, 9.727], [9.183, 8.155, 11.994], [0.261, 5.191, 12.138], [4.187, 0.811, 6.198], [7.568, 8.087, 6.3], [6.368, 3.982, 8.377], [7.666, 4.291, 6.101], [7.71, 10.054, 15.308], [9.73, 7.758, 7.781], [5.083, 3.849, 12.487], [4.166, 2.169, 8.392], [9.218, 0.609, 13.215], [9.373, 4.705, 8.035], [10.33, 0.616, 14.35], [4.933, 2.308, 12.941], [10.042, 5.748, 13.427], [4.89, 8.663, 6.653], [1.718, 5.984, 16.788], [3.478, 7.304, 11.829], [7.933, 7.556, 11.213], [4.04, 4.694, 13.464], [6.391, 9.343, 10.761], [3.679, 10.112, 8.492], [10.27, 10.38, 7.509], [7.226, 10.243, 9.68], [9.988, 9.17, 8.522], [6.169, 7.696, 7.109], [6.127, 0.39, 8.674], [6.432, 7.526, 10.414], [7.304, 4.745, 14.279], [9.416, 6.224, 5.751], [9.2, 7.764, 6.246], [9.747, 2.949, 10.148], [4.949, 4.021, 10.87], [2.103, 3.369, 11.726], [0.12, 8.074, 11.279], [1.274, 9.113, 10.742], [8.571, 9.499, 9.2], [10.389, 3.931, 9.048], [6.564, 5.91, 10.112], [7.702, 1.005, 10.612], [9.099, 2.001, 12.412], [2.74, 8.526, 11.078], [9.013, 9.72, 12.406], [9.216, 4.729, 6.405], [3.746, 9.859, 6.872], [6.428, 7.874, 8.732], [5.076, 3.48, 6.243], [2.205, 9.547, 6.331], [0.645, 10.102, 6.175], [0.906, 2.618, 6.506], [0.977, 9.071, 9.143], [0.717, 1.18, 5.703], [6.822, 6.158, 14.951], [3.995, 2.358, 6.772], [5.842, 6.102, 6.81], [2.51, 2.918, 6.38], [4.596, 0.791, 9.155], [4.401, 0.87, 10.745], [0.59, 2.769, 8.126], [10.373, 3.712, 5.829], [7.045, 9.005, 18.255], [10.183, 8.895, 5.48], [2.72, 5.939, 11.383], [7.712, 0.536, 13.997], [3.887, 10.38, 13.43], [10.406, 4.946, 22.378], [8.616, 8.728, 15.586], [7.421, 2.502, 16.84], [5.049, 8.887, 19.921], [1.657, 0.81, 22.672], [6.906, 8.719, 23.768], [3.402, 3.472, 23.771], [6.906, 10.193, 22.379], [3.052, 3.738, 18.824], [10.337, 2.221, 20.029], [6.905, 2.22, 22.186], [1.664, 1.453, 20.548], [5.224, 6.319, 20.581], [5.154, 2.176, 24.144], [1.656, 2.181, 24.144], [5.197, 1.029, 20.527], [6.887, 2.515, 20.146], [10.406, 3.474, 23.771], [3.407, 10.196, 22.385], [10.472, 7.826, 20.018], [6.903, 3.471, 23.77], [9.084, 3.436, 17.229], [1.656, 7.429, 24.144], [10.409, 8.723, 23.773], [6.881, 7.614, 20.003], [3.406, 2.223, 22.185], [2.389, 3.539, 15.364], [5.155, 0.809, 22.67], [5.153, 6.057, 22.664], [1.76, 5.327, 18.68], [6.909, 7.469, 22.182], [1.218, 8.689, 15.783], [8.652, 2.176, 24.142], [8.654, 10.26, 18.793], [8.691, 8.84, 20.258], [3.508, 2.196, 20.093], [8.657, 7.426, 24.137], [1.655, 6.062, 22.668], [5.293, 10.381, 18.46], [1.652, 4.623, 24.197], [8.594, 6.292, 16.978], [6.315, 6.492, 18.325], [6.832, 3.843, 18.402], [5.154, 4.617, 24.192], [4.999, 4.942, 18.762], [10.834, 3.946, 19.124], [10.412, 2.225, 22.187], [3.406, 8.721, 23.771], [3.192, 7.414, 13.476], [5.13, 3.567, 20.265], [8.635, 3.506, 20.206], [8.68, 0.984, 20.547], [8.654, 4.618, 24.193], [8.462, 6.269, 20.322], [10.408, 10.195, 22.384], [1.716, 8.77, 19.937], [6.494, 4.527, 12.925], [6.905, 4.943, 22.379], [3.408, 7.744, 20.145], [3.52, 6.412, 18.67], [5.157, 7.424, 24.137], [3.404, 7.472, 22.184], [10.416, 7.475, 22.185], [4.351, 7.053, 15.766], [8.654, 6.058, 22.666], [10.471, 6.414, 18.573], [3.402, 4.945, 22.382], [8.655, 0.807, 22.671], [5.158, 9.866, 24.196], [8.654, 9.867, 24.196], [1.658, 9.871, 24.201], [8.933, 4.839, 18.628], [8.27, 0.538, 16.516], [3.691, 2.383, 16.432], [2.937, 5.614, 14.922], [4.607, 9.156, 17.124], [6.319, 7.539, 16.408], [2.495, 0.699, 15.964], [5.527, 1.419, 16.606], [1.172, 0.076, 11.386], [6.977, 3.506, 15.26], [7.027, 1.164, 18.638], [9.366, 7.227, 13.337], [4.539, 4.349, 16.802], [10.06, 8.932, 17.994], [10.213, 1.057, 18.406], [8.897, 4.768, 13.997], [10.27, 7.316, 16.345], [5.047, 7.386, 11.428], [1.666, 6.258, 20.538], [10.897, 10.71, 16.361], [6.231, 9.383, 15.14], [2.704, 1.366, 12.084], [3.434, 9.183, 15.123], [3.667, 1.122, 18.423], [5.732, 0.274, 12.488]]}, "notes_on_the_results": {"known_limit": "Where our DFT code holds a lanthanide's 4f shell in the core, it uses pslibrary's PAW files with an added f projector. That projector was set by agreement with VASP, so a repeat in VASP isn't wholly independent. "}, "run_times": ["melt and quench of 2 cells with the learned potential PET-MAD, 64 runs (168 atoms): 2,068 to 5,717 s each on 4 vCPUs (AMD EPYC, Intel Xeon).", "r²SCAN relaxation in our DFT code, 128 runs (168 atoms): 324 to 1,745 s each on 16 vCPUs (AMD EPYC, Intel Xeon).", "HSE06 single point in our DFT code, 4 runs (168 atoms): 558 to 1,203 s each on 16 vCPUs (AMD EPYC, Intel Xeon)."]}